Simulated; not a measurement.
{"material": "amorphous B₄₆H₂₇N₂₇ at 2.363 g/cm³", "nominal_atomic_percent": {"B": 46.0, "H": 27.0, "N": 27.0}, "how_its_cells_were_made": "Learned potentials (NEPs) cooled 6 melts of about 122 atoms (starting temperature 3800 to 4000 K) at 8.4 to 33 K/ps, at the stated density. Of several coolings of each, the amorphous one of lowest energy was annealed by the learned potential PET-MAD. The amorphous ones were 3 from NEP89. VASP, in r²SCAN+rVV10 without spin, then relaxed each glass's atoms at 0 K. Springs hindered gas molecules from forming while it was hot. The density is an input. So fast a quench leaves far more dangling bonds than a real film has, and the composition may really crystallise or unmix.", "cell": "Number 2 of 3. One cell's values scatter about the glass's.", "atoms_in_the_cell": {"B": 56, "H": 33, "N": 33}, "structure": {"method": "A learned potential's quench, last relaxed in r²SCAN+rVV10 by our DFT code.", "cubic_cell_side_angstrom": 9.18, "positions_angstrom": {"B": [[3.31, 6.84, 6.61], [3.73, 0.9, 1.75], [7.11, 0.95, 0.67], [0.56, 2.21, 0.93], [7.23, 2.61, 2.35], [3.4, 1.24, 7.01], [3.47, 2.02, 4.04], [5.82, 8.76, 6.7], [5.04, 1.02, 6.51], [8.36, 1.51, 4.25], [3.35, 3.59, 6.03], [2.65, 4.55, 3.92], [1.75, 5.28, 2.59], [5.09, 8.94, 5.12], [5.76, 4.77, 8.65], [7.02, 2.79, 8.24], [8.51, 3.05, 6.26], [2.82, 3.01, 1.77], [8.98, 8.7, 0.09], [1.09, 0.5, 8.91], [8.9, 1.19, 8.4], [7.72, 8.1, 2.06], [5.23, 8.08, 8.18], [3.42, 8.1, 5.36], [3.74, 0.81, 5.28], [2.0, 6.16, 4.2], [7.25, 6.77, 3.4], [0.51, 6.42, 3.04], [4.16, 6.73, 8.09], [4.94, 3.75, 2.97], [2.32, 0.31, 6.04], [3.79, 7.71, 1.53], [8.15, 4.97, 7.84], [5.04, 7.24, 6.53], [6.07, 6.27, 5.51], [4.78, 4.13, 5.31], [1.45, 4.51, 0.56], [1.46, 1.15, 2.92], [2.79, 8.19, 3.03], [5.36, 8.74, 3.51], [7.62, 8.36, 5.26], [5.09, 2.6, 0.72], [4.29, 6.21, 3.64], [6.64, 3.49, 4.67], [1.3, 2.72, 4.91], [3.73, 8.09, 9.04], [1.81, 3.58, 7.02], [2.53, 7.31, 8.08], [5.92, 6.7, 1.99], [2.01, 8.01, 6.66], [4.15, 0.5, 8.44], [8.67, 6.07, 5.26], [8.34, 4.3, 1.15], [0.5, 8.38, 4.12], [2.43, 9.15, 7.99], [3.83, 5.23, 1.15]], "H": [[0.21, 1.43, 7.34], [7.65, 1.56, 3.16], [1.33, 0.85, 5.68], [0.97, 8.7, 0.65], [5.82, 1.18, 2.29], [6.46, 4.51, 6.48], [9.15, 6.76, 7.27], [2.55, 7.5, 1.86], [7.81, 8.24, 7.39], [0.32, 2.85, 3.16], [3.53, 2.97, 8.07], [5.24, 2.97, 5.08], [8.86, 7.61, 8.77], [5.28, 6.59, 4.37], [0.01, 5.98, 0.41], [7.66, 0.55, 6.77], [6.19, 8.04, 8.87], [7.44, 4.9, 1.57], [4.58, 2.45, 3.62], [3.77, 4.74, 8.35], [0.79, 1.21, 1.74], [0.64, 4.71, 2.76], [6.72, 6.55, 8.28], [1.69, 6.68, 8.6], [6.67, 5.72, 3.03], [1.6, 4.31, 7.93], [8.57, 4.99, 4.76], [0.88, 7.8, 6.48], [3.02, 5.87, 6.05], [5.71, 1.98, 6.57], [2.51, 4.52, 6.36], [0.73, 5.47, 6.81], [6.53, 6.37, 1.05]], "N": [[4.39, 5.38, 8.84], [6.15, 4.76, 5.54], [0.63, 6.84, 4.49], [6.4, 3.53, 3.21], [4.07, 8.86, 2.52], [7.35, 8.77, 6.65], [6.86, 5.55, 8.25], [0.05, 4.98, 0.2], [8.96, 5.85, 6.83], [8.48, 6.97, 2.49], [4.22, 4.72, 3.93], [4.48, 6.37, 2.08], [0.74, 3.16, 6.1], [7.48, 1.49, 8.6], [6.4, 7.91, 2.74], [8.52, 9.16, 4.5], [8.49, 2.96, 1.54], [3.04, 2.69, 7.23], [1.71, 3.14, 0.88], [2.36, 5.43, 1.18], [7.37, 6.9, 4.94], [7.94, 9.06, 1.09], [2.83, 1.77, 2.6], [4.23, 3.66, 1.63], [7.91, 3.59, 7.43], [2.65, 3.14, 4.69], [7.69, 2.53, 5.17], [3.14, 7.17, 4.09], [5.85, 3.36, 8.84], [6.25, 1.76, 1.55], [0.57, 2.07, 3.79], [1.52, 8.92, 3.28], [4.18, 1.39, 0.47]]}}, "density": {"method": "It's an input.", "g_per_cm3": 2.36}, "pressure": {"method": "The static pressure at that density, in r²SCAN+rVV10 by our DFT code.", "known_error": "It was within 1.5 GPa of VASP's in 19 films. It depends on the quench, and isn't a prediction of a deposited film's stress.", "gpa": 6.7}, "thermal_conductivity": {"method": "Calculated by the harmonic theory of Allen and Feldman, in r²SCAN+rVV10 without spin, by our plane-wave PAW DFT code. That relaxed the cell's atoms again at its volume, to 0.003 eV/Å, and found its force constants by perturbation theory, at 500 eV and the k-point (¼, ¼, ¼). They were interpolated to 4×4×4 wavevectors, with the long-ranged forces of the Born charges. A mode's diffusivity sums its couplings to the others by the heat flux, and we gave that sum's delta function a Gaussian's standard deviation of 2.3 meV, which is four spacings of the lower half of the modes. The modes have Bose–Einstein statistics, and the structure is frozen at every temperature. Anharmonicity, the long free paths of sound waves, any electrons' heat and a film's interfaces are left out.", "known_error": "It failed its check, and can read far too low. For 17 films of silicon nitride, silicon and carbon at room temperature, it gave a median 0.7 of the measured value, and 0.4 to 1.0 for eight in ten. It told them apart no better than one constant does. Hydrogenated silicon came out at a third of the measured value, and a bulk diamond-like carbon at under a tenth. Three carbon films read 0.8 to 1.5 at room temperature, and 0.4 to 0.9 at 100 K.", "cautions": ["Some of these results are doubtful; see the notes after them."], "at_300_k_w_per_m_k": 1.4, "along_x_y_and_z_at_300_k_w_per_m_k": [1.61, 1.36, 1.24], "by_temperature_w_per_m_k": {"100 K": 0.402, "150 K": 0.697, "200 K": 0.97, "250 K": 1.21, "300 K": 1.4, "400 K": 1.69, "500 K": 1.88, "600 K": 2.01}, "notes_on_the_results": {"cautions": ["In this cell, halving or doubling the Gaussian changes the value at 100 K by 25%."]}}, "dielectric_response": {"method": "Perturbation theory in r²SCAN+rVV10 by our DFT code, on a shifted 2×2×2 mesh, with the ions' part from the harmonic modes at Γ. One soft mode can dominate that part in a cell.", "known_error": "These weren't checked against measurements, and defect levels in a quenched cell's gap can inflate them. In 16 cells the electronic constant was a median 7% above that of a method in VASP, and the static one 11%.", "electronic_dielectric_constant": 5.97, "static_dielectric_constant": 10.5, "mean_born_charges_e": {"B": 1.28, "H": -0.06, "N": -2.11}}, "notes_on_the_results": {"remarks": ["3 of the 6 melts ended with crystallites or stacked layers, and are left out."]}, "run_times": ["r²SCAN+rVV10 relaxation, perturbation theory with a field and Allen–Feldman sums in our DFT code (122 atoms): 472 s on 16 vCPUs (AMD EPYC)."]}